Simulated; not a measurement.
{"title": "A matched pair for the selective deposition of Ru: Ru(tmm)(CO)₃, with aniline as the inhibitor, on Ru(0001) and on fluorinated Al₂O₃", "precursor": "Ru(tmm)(CO)₃ [tricarbonyl(trimethylenemethane)ruthenium]", "inhibitor": "aniline", "co-reactant": "H₂ [hydrogen]", "series": ["Selective deposition: Ru(tmm)(CO)₃ [tricarbonyl(trimethylenemethane)ruthenium], after aniline, on two surfaces. The first is bare Ru(0001), and the second is each member in turn"], "method": "Plane-wave PAW DFT, on periodic slabs. Learned potentials quenched any glass and proposed the poses and paths, and r²SCAN+rVV10 refined the lowest, so it gives the structures, bond lengths and charges. The other functionals' energies are single points on those structures, with hybrids only where the slab has a gap. A lower pose or path may exist, and only a few sorts of first reaction were searched. On a layer those were up to three sorts at what is left of the surface, and one attack on the inhibitor.", "known_errors": "Such calculations failed our test of whether they predict a measured selectivity. A kinetic rule, which we fixed beforehand, turned their energies into a call of growth on one surface, on the other, or with no selectivity. It was right for 22 of 50 published cases (44%), where always saying “no selectivity” is right for 25. Of the 25 selective cases it got 6 and had 3 backwards, and it called 9 of the other 25 selective. Where all the functionals agreed it was right for 19 of 38. On 24 further cases it got 11, as does that same guess. This tests the slabs, the energies and that rule together, and says nothing of any one energy's accuracy. The simpler comparisons of rates that are given here weren't tested themselves, and neither they nor the methods' agreement should be read as a forecast of whether or where a film grows. Each surface is one small, ideal patch, which is taken to stay as it is. A rate is that of the most reactive site that was found, however scarce, so a face with few such sites can seem as reactive as one with many. Steps, grain boundaries, dirt, later reactions, the precursor's decomposition in the gas and the growth of nuclei are left out, so a ratio of first steps' rates isn't a film's selectivity. This method's transition states missed our check against measurements: r²SCAN+rVV10 put 18 of 19, mostly of small molecules on silicon and metals, lower against the gas than experiments do, and was off by 0.38 eV on average (76% of their mean size, or 3.7 decades in a rate at 250 °C), and rev-vdW-DF2 by 0.30 eV (59%). A second check judged r²SCAN+rVV10's mean errors by pass marks that we fixed beforehand. Its measurements are mostly of small molecules, and its desorptions mostly of weakly bound ones, near 200 K. The 55 free-energy barriers to desorption from metals were 22% off, mostly too high, which passes, but is no better than guessing one value for all (rev-vdW-DF2 was 30% off, mostly too low, and misses). Without Au and Ag r²SCAN+rVV10's error is 32%, which would miss. The 31 on bare oxides and graphite were 18% off, which passes (rev-vdW-DF2 was 29% off, and misses). The 20 prefactors of desorption were 1.5 decades off, mostly too high, which only just passes, but is no better than guessing one value for all. The 16 free-energy barriers to a first reaction on metals were 26% off, mostly too low, which misses (rev-vdW-DF2 was 26% off, mostly too low, and misses). The 14 free-energy barriers to a layer's decomposition on metals were 51% off, mostly too high, which misses, and is no better than guessing one value for all (rev-vdW-DF2 was 50% off, and misses). The worst was four times too high, in a perfect layer that left its fragments no free site, and 3 more layers gave no value. The 10 chances that a precursor reacts at a collision were 4.2 decades off, too high in 8, which misses, and is no better than guessing one value for all (rev-vdW-DF2 was 4.0 decades off, too high in 8, and misses). About half of those references are our estimates from the dose that saturates a face, whereas the calculation is for its best site. The 12 chances that H₂ or CH₄ reacts at a collision with a metal were 1.6 decades off, too high in 12, which passes (rev-vdW-DF2 was 1.0 decades off, too high in 10, and passes). The 43 full layers' densities were 27% off, which misses. On metals the outcome was right for 42 of 43 molecules that react on heating, and 18 of 27 that leave whole, which misses. Another 5 of its slowest cases hadn't ended. No rate was checked for a precursor of Mo, Ru or Hf, on a native oxide, or for any precursor on a layer. The fluorinated Al₂O₃ slab isn't in its lowest form. The values here count from the slab as it was prepared, unless they say otherwise.", "definitions": "Energies are electronic ones, in eV, with no zero-point term. A binding energy, a top and a reaction energy count from the surface and the molecule apart, and are negative where they lie lower. A reaction's top is its highest saddle, or what stands in for one, and its products may lie higher still. Its barrier is that top above the whole molecule's bound state, as it's given. No barrier was searched between that state and the gas or a path's start, so the desorption barrier is taken as the binding's size. A reaction's values are those of the site where its path was followed, and its product may lie lower at another. A table of the fastest reaction's rates takes each method's own fastest at each temperature. But on a layer each reaction's way in from the gas was followed too, and gives the top where it's the harder step. A layer's loss counts from the intact layer, with any co-reactant apart. It's that of one of the better-held molecules, so a weaker one may go sooner, and the last ones later. A method that has no value for it is given r²SCAN+rVV10's in the fates. Those and the uptakes are a freshly dosed layer's, before any co-reactant. A star marks what is bound to the surface, and ·H a molecule or ligand that has taken up a hydrogen.", "rates": {"about": "Rates are by transition-state theory, from each named method's energies on r²SCAN+rVV10's structures, with a value for each temperature. The spread is the range of the methods' logarithms. rev-vdW-DF2 and optB88-vdW are close kin, so their agreement shows little. Gases are ideal, with their translation, rigid rotation, symmetry number and spin. Calculated vibrations are r²SCAN+rVV10's harmonic ones, of the whole molecule and of the surface's light atoms that it engages. A small imaginary one counts as real, and any under 50 cm⁻¹ is raised to that. Estimated vibrations come from a rule of ours, which turns a gas's rigid motions into soft vibrations and is fitted to calculated ones, so their prefactors are only typical ones. On 919 calculated states, most of them outside that fit, it misses the free energy's thermal part by 12% on average (about 13-fold in a rate at 280 °C), and by far more with bulky ligands, so it's shifted to match a like calculated state where there is one. For a bulky precursor that is bonded or reacting on an insulator's layer, that shift instead comes from fits of ours to how tightly its structure is held, made on about 4,000 calculated states. With each face left out in turn, they miss those states' thermal part by 5% on average (about threefold in a rate at 250 °C). They're less sure in the most crowded states, and at a top that is no saddle. On a conductor's layer the same fits are used, and are less sure, since they were made on insulators. They're corrected there by half of their mean miss on the clean face, for that precursor or else for others. Every site is taken to cover 0.2 nm², to match the calculated one, to ignore its neighbours and to trap each molecule that strikes it while it's empty. Desorption follows from that by detailed balance. “At once” marks a constant over kT/h, about 10¹³ s⁻¹, where this theory fails and no spread is given. A reaction's rate is how fast an unreacted site is converted for good, if that were its only reaction. A product can fall back until its by-product leaves, or until a further step uses it up, which is assumed to take a second. Only the time that a site spends unreacted is counted, so a rate can exceed that step's. A layer's group that leaves as a molecule counts as lost only once it's in the gas. An H atom that splits off an arriving molecule on a metal is assumed not to return. The rate includes the wait for a molecule, so it can't exceed the collisions, and methods that all reach that limit may still differ on the barrier. Tunnelling, other conformers and a weakly bound molecule's free gliding are left out, so the spread isn't the whole error. These are single steps on an ideal face, and not rates of growth.", "celsius": [150, 250, 350], "pressures_Pa": {"precursor": 10, "inhibitor": 100, "co-reactant": 100}}, "surfaces": {"Ru(0001)": {"is": "bare Ru(0001)", "work_function_eV": {"r²SCAN+rVV10": 5.15}}, "fluorinated Al₂O₃": {"is": "amorphous Al₂O₃ with 7.2 F per nm²", "note": "This is one patch of 1.1 nm² of one glass, whose sites differ from each other and from other patches'.", "slab's_band_edges_from_the_vacuum_eV": {"r²SCAN+rVV10": {"highest_filled": -8.38, "lowest_empty": -3.87}, "HSE06-D3(BJ)": {"highest_filled": -9.28, "lowest_empty": -3.71}}}}, "precursor_on_the_clean_surfaces": {"Ru(0001)": {"cell": "1.01 nm², 64 atoms before the gas, 3×3 k-points and 540 eV", "doubts": ["Some of these results are doubtful; see the notes after them."], "whole_molecule": {"held_by": "10 bonds between its C and the face's Ru, 3 bonds between its Ru and the face's Ru and 1 bond between its O and the face's Ru", "shortest_distances_Å": {"its C to the face's Ru": 2.0, "its Ru to the face's Ru": 2.66, "its O to the face's Ru": 2.19}, "its_most_stretched_bond": "Ru–C, by 61%", "bader_charge_of_the_bound_molecule_e": -1.39, "binding_energy_eV": {"r²SCAN+rVV10": -4.17, "rev-vdW-DF2": -3.54, "optB88-vdW": -3.2, "spread": "0.97 eV (23%)"}, "vibrations": "calculated", "desorption": {"log10_prefactor_per_second_at_250_C": 18.9, "log10_rate_constant_per_second": {"r²SCAN+rVV10": [-32.3, -22.5, -15.8], "rev-vdW-DF2": [-24.7, -16.3, -10.7], "optB88-vdW": [-20.7, -13.1, -8.0], "spread": [11.6, 9.4, 7.8]}}}, "fastest_reaction_by_r²SCAN+rVV10_at_250_C": {"equation": "Ru(tmm)(CO)₃ → C₇H₅O₃Ru* + H*, by C–H scission", "doubts": ["Its top is the highest structure on the lowest way through all that DFT's search calculated, and may be no true saddle.", "Some of these results are doubtful; see the notes after them."], "sort": "scission of one of its C–H bonds", "lengths_at_its_top_Å": {"C–H, parting": 1.57}, "bader_charge_of_the_gas's_atoms_at_its_end_e": -1.74, "barrier_eV": {"r²SCAN+rVV10": 0.26, "rev-vdW-DF2": 0.26, "optB88-vdW": 0.31, "spread": "0.05 eV (19%)"}, "top_eV": {"r²SCAN+rVV10": -3.91, "rev-vdW-DF2": -3.27, "optB88-vdW": -2.89, "spread": "1.02 eV (26%)"}, "reaction_energy_eV": {"r²SCAN+rVV10": -4.55, "rev-vdW-DF2": -3.88, "optB88-vdW": -3.49, "spread": "1.06 eV (23%)"}, "vibrations": "calculated", "log10_prefactor_per_second_at_250_C": 13.1, "notes_on_the_results": {"doubts": ["An approximate top stands in for its transition state, so its rate is rough."]}}, "log10_rate_of_the_fastest_reaction_per_site_per_second": {"r²SCAN+rVV10": [4.2, 4.2, 4.1], "rev-vdW-DF2": [4.2, 4.2, 4.1], "optB88-vdW": [4.2, 4.2, 4.1], "spread": [0.0, 0.0, 0.0]}, "other_reactions": [{"equation": "Ru(tmm)(CO)₃ → Ru(tmm)(CO)₂* + CO*", "doubts": ["Some of these results are doubtful; see the notes after them."], "r²SCAN+rVV10": {"top_eV": -3.94, "reaction_energy_eV": -4.26}, "notes_on_the_results": {"doubts": ["At 250 °C its product mostly falls back.", "Its top has no imaginary vibration among the atoms that were moved, so it's very flat, or needs more of the face to move.", "Its reaction energy is that of a lower form of the product, to which no way was calculated."]}}], "notes_on_the_results": {"doubts": ["The bound molecule has a bond far longer than in the gas (Ru–C, by 61%), so it's only loosely called whole. Its binding, and the barriers that count from it, are those of a molecule that has already opened or partly come apart."]}}, "fluorinated Al₂O₃": {"cell": "1.11 nm², 103 atoms before the gas, 1×1 k-points and 570 eV", "whole_molecule": {"held_by": "1 bond between its O and the face's Al", "shortest_distances_Å": {"its O to the face's Al": 2.02}, "bader_charge_of_the_bound_molecule_e": 0.02, "binding_energy_eV": {"r²SCAN+rVV10": -1.11, "rev-vdW-DF2": -0.97, "optB88-vdW": -1.22, "HSE06-D3(BJ)": -1.12, "ωB97M-V": -1.06, "spread": "0.25 eV (23%)"}, "vibrations": "calculated", "desorption": {"log10_prefactor_per_second_at_250_C": 17.8, "log10_rate_constant_per_second": {"r²SCAN+rVV10": [5.9, 8.2, 9.7], "rev-vdW-DF2": [7.6, 9.6, 10.9], "optB88-vdW": [4.6, 7.2, 8.9], "HSE06-D3(BJ)": [5.8, 8.1, 9.6], "ωB97M-V": [6.6, 8.7, 10.2], "spread": [3.0, 2.4, 2.0]}}}, "fastest_reaction_by_r²SCAN+rVV10_at_250_C": {"equation": "Ru(tmm)(CO)₃ → Ru(tmm)(CO)₂* + CO", "sort": "loss of its CO to the gas", "lengths_at_its_top_Å": {"Ru–C, parting": 2.69, "Ru–F, forming": 2.67}, "barrier_eV": {"r²SCAN+rVV10": 1.6, "rev-vdW-DF2": 1.66, "optB88-vdW": 1.59, "HSE06-D3(BJ)": 1.74, "ωB97M-V": 1.55, "spread": "0.19 eV (12%)"}, "top_eV": {"r²SCAN+rVV10": 0.49, "rev-vdW-DF2": 0.69, "optB88-vdW": 0.38, "HSE06-D3(BJ)": 0.62, "ωB97M-V": 0.5, "spread": "0.31 eV (63%)"}, "reaction_energy_with_the_by_product_in_the_gas_eV": {"r²SCAN+rVV10": 0.47, "rev-vdW-DF2": 0.64, "optB88-vdW": 0.4, "HSE06-D3(BJ)": 0.51, "ωB97M-V": 0.34, "spread": "0.30 eV (64%)"}, "desorption_barrier_of_the_by_product_eV": {"r²SCAN+rVV10": 0.23, "rev-vdW-DF2": 0.15, "optB88-vdW": 0.22, "HSE06-D3(BJ)": 0.17, "ωB97M-V": 0.17, "spread": "0.08 eV (35%)"}, "vibrations": "calculated", "log10_prefactor_per_second_at_250_C": 13.0}, "log10_rate_of_the_fastest_reaction_per_site_per_second": {"r²SCAN+rVV10": [-7.5, -6.3, -5.4], "rev-vdW-DF2": [-9.9, -8.2, -7.0], "optB88-vdW": [-6.3, -5.2, -4.4], "HSE06-D3(BJ)": [-9.0, -7.5, -6.4], "ωB97M-V": [-7.6, -6.3, -5.4], "spread": [3.6, 3.0, 2.6]}}}, "inhibitor_on_the_clean_surfaces": {"Ru(0001)": {"cell": "1.01 nm², 64 atoms before the gas, 3×3 k-points and 510 eV", "whole_molecule": {"held_by": "3 bonds between its C and the face's Ru and 1 bond between its N and the face's Ru", "shortest_distances_Å": {"its C to the face's Ru": 2.15, "its N to the face's Ru": 2.21}, "its_most_stretched_bond": "C–C, by 4%", "bader_charge_of_the_bound_molecule_e": -0.29, "binding_energy_eV": {"r²SCAN+rVV10": -3.48, "rev-vdW-DF2": -3.03, "optB88-vdW": -2.75, "spread": "0.73 eV (21%)"}, "vibrations": "calculated", "desorption": {"log10_prefactor_per_second_at_250_C": 19.0, "log10_rate_constant_per_second": {"r²SCAN+rVV10": [-22.2, -14.3, -8.9], "rev-vdW-DF2": [-16.8, -10.0, -5.3], "optB88-vdW": [-13.5, -7.2, -3.0], "spread": [8.7, 7.1, 5.9]}}}, "fastest_reaction_by_r²SCAN+rVV10_at_250_C": {"equation": "aniline → NHPh* + H*, by N–H scission", "doubts": ["Some of these results are doubtful; see the notes after them."], "sort": "scission of its N–H bond", "lengths_at_its_top_Å": {"N–H, parting": 1.45}, "bader_charge_of_the_gas's_atoms_at_its_end_e": -1.01, "barrier_eV": {"r²SCAN+rVV10": 0.95, "rev-vdW-DF2": 0.91, "optB88-vdW": 0.94, "spread": "0.04 eV (4%)"}, "top_eV": {"r²SCAN+rVV10": -2.53, "rev-vdW-DF2": -2.12, "optB88-vdW": -1.8, "spread": "0.73 eV (29%)"}, "reaction_energy_eV": {"r²SCAN+rVV10": -3.47, "rev-vdW-DF2": -3.03, "optB88-vdW": -2.73, "spread": "0.74 eV (21%)"}, "vibrations": "calculated and estimated", "log10_prefactor_per_second_at_250_C": 13.3, "notes_on_the_results": {"doubts": ["By r²SCAN+rVV10 at 250 °C its H could return within a second, so its rate holds only if that H is carried off.", "Its reaction energy is that of a lower form of the product, to which no way was calculated."]}}, "log10_rate_of_the_fastest_reaction_per_site_per_second": {"r²SCAN+rVV10": [4.1, 5.3, 5.3], "rev-vdW-DF2": [4.6, 5.3, 5.3], "optB88-vdW": [4.2, 5.3, 5.3], "spread": [0.5, 0.0, 0.0]}, "other_reactions": [{"equation": "aniline → C₆H₆N* + H*, by C–H scission", "r²SCAN+rVV10": {"top_eV": -2.55, "reaction_energy_eV": -3.14}}]}, "fluorinated Al₂O₃": {"cell": "1.11 nm², 103 atoms before the gas, 1×1 k-points and 570 eV", "doubts": ["Some of these results are doubtful; see the notes after them."], "whole_molecule": {"held_by": "1 bond between its N and the face's Al", "shortest_distances_Å": {"its N to the face's Al": 2.03}, "its_most_stretched_bond": "N–C, by 5%", "bader_charge_of_the_bound_molecule_e": 0.07, "binding_energy_eV": {"r²SCAN+rVV10": -2.01, "rev-vdW-DF2": -1.87, "optB88-vdW": -2.09, "HSE06-D3(BJ)": -2.12, "ωB97M-V": -2.11, "spread": "0.25 eV (12%)"}, "vibrations": "calculated", "desorption": {"log10_prefactor_per_second_at_250_C": 18.2, "log10_rate_constant_per_second": {"r²SCAN+rVV10": [-4.0, 0.2, 3.1], "rev-vdW-DF2": [-2.4, 1.5, 4.2], "optB88-vdW": [-5.1, -0.6, 2.4], "HSE06-D3(BJ)": [-5.4, -0.8, 2.2], "ωB97M-V": [-5.3, -0.8, 2.2], "spread": [3.0, 2.3, 2.0]}}}, "fastest_reaction_by_r²SCAN+rVV10_at_250_C": {"equation": "F* + aniline → NHPh* + HF", "sort": "condensation of its N–H with the face's F", "lengths_at_its_top_Å": {"H–N, parting": 1.56, "H–F, forming": 1.01, "N–Al, forming": 1.87}, "barrier_eV": {"r²SCAN+rVV10": 2.27, "rev-vdW-DF2": 2.23, "optB88-vdW": 2.29, "HSE06-D3(BJ)": 2.25, "ωB97M-V": 2.34, "spread": "0.11 eV (5%)"}, "top_eV": {"r²SCAN+rVV10": 0.26, "rev-vdW-DF2": 0.36, "optB88-vdW": 0.2, "HSE06-D3(BJ)": 0.13, "ωB97M-V": 0.23, "spread": "0.23 eV (88%)"}, "reaction_energy_with_the_by_product_in_the_gas_eV": {"r²SCAN+rVV10": 0.68, "rev-vdW-DF2": 0.7, "optB88-vdW": 0.57, "HSE06-D3(BJ)": 0.45, "ωB97M-V": 0.55, "spread": "0.25 eV (37%)"}, "desorption_barrier_of_the_by_product_eV": {"r²SCAN+rVV10": 0.43, "rev-vdW-DF2": 0.36, "optB88-vdW": 0.4, "HSE06-D3(BJ)": 0.36, "ωB97M-V": 0.36, "spread": "0.07 eV (16%)"}, "vibrations": "calculated", "log10_prefactor_per_second_at_250_C": 13.0}, "log10_rate_of_the_fastest_reaction_per_site_per_second": {"r²SCAN+rVV10": [-14.2, -8.5, -4.8], "rev-vdW-DF2": [-13.0, -7.8, -4.4], "optB88-vdW": [-13.9, -8.4, -4.9], "HSE06-D3(BJ)": [-13.0, -7.9, -4.5], "ωB97M-V": [-14.1, -8.8, -5.2], "spread": [1.2, 1.0, 0.8]}, "other_reactions": [{"equation": "aniline → NHPh* + H*, by N–H scission", "r²SCAN+rVV10": {"top_eV": -0.13, "reaction_energy_eV": -0.4}, "notes_on_the_results": {"doubts": ["At 250 °C its product mostly falls back."]}}], "notes_on_the_results": {"doubts": ["The face has rearranged under the bound molecule, in that 1 of its Al–F bonds parted. The binding includes that, and no barrier to it was searched for."]}}}, "inhibitor_layers": {"Ru(0001)": {"form": "a layer of C₆H₆N from aniline, held by N–Ru and C–Ru bonds (aniline → C₆H₆N* + ½ H₂)", "molecules_in_the_cell": 3, "molecules_per_nm2": 1.9, "height_Å": 2.6, "bonds_to_the_face": {"N–Ru": {"for_each_molecule": 1.0, "mean_Å": 2.14}, "C–Ru": {"for_each_molecule": 4.7, "mean_Å": 2.28}}, "share_of_the_face_hidden_from_above": 0.74, "widest_opening_from_above_Å": 3.6, "widest_opening_with_one_missing_Å": 6.8, "energy_of_adding_the_first_eV": {"r²SCAN+rVV10": -2.85, "rev-vdW-DF2": -2.47, "optB88-vdW": -2.26, "spread": "0.59 eV (21%)"}, "loss_by_H₂": {"equation": "C₆H₆N* + H₂ → aniline + H*", "doubts": ["Some of these results are doubtful; see the notes after them."], "top_eV": {"rev-vdW-DF2": -0.07, "optB88-vdW": 0.04}, "note": "In r²SCAN+rVV10 its top is crossed far faster than this, and the rate is set by the escape of what leaves.", "reaction_energy_with_the_by_product_adsorbed_eV": {"rev-vdW-DF2": -0.86, "optB88-vdW": -0.77}, "reaction_energy_with_the_by_product_in_the_gas_eV": {"r²SCAN+rVV10": 1.84, "rev-vdW-DF2": 1.58, "optB88-vdW": 1.45, "spread": "0.39 eV (21%)"}, "vibrations": "calculated", "log10_rate_per_molecule_per_second": {"r²SCAN+rVV10": [-14.5, -9.3, -6.3], "rev-vdW-DF2": [-10.7, -6.8, -4.2], "optB88-vdW": [-9.2, -5.6, -3.2], "spread": [5.3, 3.7, 3.1]}, "notes_on_the_results": {"doubts": ["The layer is crowded, in that its weakest molecule gains 0.5 eV less than a lone one in r²SCAN+rVV10. Any one molecule's loss can relieve that, so a fast loss may only thin the layer."]}}}, "fluorinated Al₂O₃": {"form": "a layer of whole aniline molecules (aniline → aniline*)", "doubts": ["Some of these results are doubtful; see the notes after them."], "molecules_in_the_cell": 1, "molecules_per_nm2": 0.9, "height_Å": 1.7, "bonds_to_the_face": {"N–Al": {"for_each_molecule": 1.0, "mean_Å": 2.03}}, "share_of_the_face_hidden_from_above": 0.36, "widest_opening_from_above_Å": 7.4, "energy_of_adding_the_first_eV": {"r²SCAN+rVV10": -2.0, "rev-vdW-DF2": -1.87, "optB88-vdW": -2.1, "HSE06-D3(BJ)": -2.12, "ωB97M-V": -2.11, "spread": "0.25 eV (12%)"}, "notes_on_the_results": {"doubts": ["The layer that we call full hides 36% of the face, not counting the face's own groups, and has an opening 7.4 Å wide. One more molecule can be added, and only our criterion on its energy stops the layer there."]}}}, "precursor_on_a_full_layer": {"Ru(0001)": {"cell": "1.57 nm², with 139 atoms in the slab and its layer, 2×2 k-points and a cutoff of 540 eV", "not_searched": ["No further reaction was searched, since in the learned potential the precursor reacts freely with the face itself."], "whole_molecule": {"held_by": "bonding of its C to the face's Ru, bonding of its Ru to the face's Ru, bonding of its O to the face's Ru and hydrogen bonding of its O to an inhibitor's H", "shortest_distances_Å": {"its C to the face's Ru": 1.94}, "height_of_its_Ru_above_the_undisturbed_layer's_highest_heavy_atom_Å": 0.1, "bader_charge_of_the_bound_molecule_e": -1.5, "binding_energy_eV": {"r²SCAN+rVV10": -3.82, "rev-vdW-DF2": -3.33, "optB88-vdW": -3.19, "spread": "0.63 eV (16%)"}, "vibrations": "estimated", "desorption": {"log10_prefactor_per_second_at_250_C": 20.4, "log10_rate_constant_per_second": {"r²SCAN+rVV10": [-24.7, -16.1, -10.2], "rev-vdW-DF2": [-18.9, -11.3, -6.3], "optB88-vdW": [-17.1, -9.9, -5.1], "spread": [7.6, 6.2, 5.1]}}}, "fastest_reaction_by_r²SCAN+rVV10_at_250_C": {"equation": "Ru(tmm)(CO)₃ → Ru(tmm)(CO)₂* + CO*", "doubts": ["Some of these results are doubtful; see the notes after them."], "sort": "scission of its Ru–CO bond", "lengths_at_its_top_Å": {"Ru–C, parting": 2.75}, "barrier_eV": {"r²SCAN+rVV10": 0.11, "rev-vdW-DF2": 0.12, "optB88-vdW": 0.13, "spread": "0.02 eV (18%)"}, "top_eV": {"r²SCAN+rVV10": -3.72, "rev-vdW-DF2": -3.21, "optB88-vdW": -3.06, "spread": "0.66 eV (18%)"}, "reaction_energy_eV": {"r²SCAN+rVV10": -4.05, "rev-vdW-DF2": -3.57, "optB88-vdW": -3.37, "spread": "0.68 eV (17%)"}, "vibrations": "estimated", "log10_prefactor_per_second_at_250_C": 12.9, "notes_on_the_results": {"doubts": ["By r²SCAN+rVV10 at 250 °C its product mostly falls back, so its rate rests on the assumed further step, and would be higher if that is quicker."]}}, "log10_rate_of_the_fastest_reaction_per_site_per_second": {"r²SCAN+rVV10": [2.9, 2.4, 2.0], "rev-vdW-DF2": [2.9, 2.4, 2.1], "optB88-vdW": [2.3, 1.9, 1.6], "spread": [0.6, 0.5, 0.5]}}, "fluorinated Al₂O₃": {"note": "These take the layer as given, though r²SCAN+rVV10 doesn't show it to stay at 250 or 350 °C.", "cell": "1.11 nm², with 117 atoms in the slab and its layer, 1×1 k-points and a cutoff of 570 eV", "not_searched": ["No attack on the inhibitor was searched, since none of the usual sorts suits it and this precursor."], "whole_molecule": {"held_by": "no bond or hydrogen bond, going by distances", "shortest_distances_Å": {"its O to the face's Al": 2.55}, "height_of_its_Ru_above_the_undisturbed_layer's_highest_heavy_atom_Å": 0.7, "bader_charge_of_the_bound_molecule_e": 0.0, "binding_energy_eV": {"r²SCAN+rVV10": -0.74, "rev-vdW-DF2": -0.55, "optB88-vdW": -0.87, "HSE06-D3(BJ)": -0.73, "ωB97M-V": -0.74, "spread": "0.32 eV (43%)"}, "vibrations": "estimated", "desorption": {"log10_prefactor_per_second_at_250_C": 17.6, "log10_rate_constant_per_second": {"r²SCAN+rVV10": [10.1, 11.5, 12.5], "rev-vdW-DF2": [12.3, "at once", "at once"], "optB88-vdW": [8.5, 10.2, 11.4], "HSE06-D3(BJ)": [10.2, 11.6, 12.5], "ωB97M-V": [10.0, 11.5, 12.4], "spread": [3.8, null, null]}}}, "fastest_reaction_by_r²SCAN+rVV10_at_250_C": {"equation": "Ru(tmm)(CO)₃ → Ru(tmm)(CO)₂* + CO", "doubts": ["Some of these results are doubtful; see the notes after them."], "sort": "loss of its CO to the gas", "lengths_at_its_top_Å": {"Ru–C, parting": 2.79, "Ru–F, forming": 2.53}, "barrier_eV": {"r²SCAN+rVV10": 1.85, "rev-vdW-DF2": 1.79, "optB88-vdW": 1.8, "HSE06-D3(BJ)": 1.86, "ωB97M-V": 1.75, "spread": "0.11 eV (6%)"}, "top_eV": {"r²SCAN+rVV10": 1.11, "rev-vdW-DF2": 1.24, "optB88-vdW": 0.92, "HSE06-D3(BJ)": 1.13, "ωB97M-V": 1.0, "spread": "0.32 eV (29%)"}, "reaction_energy_with_the_by_product_in_the_gas_eV": {"r²SCAN+rVV10": 1.08, "rev-vdW-DF2": 1.2, "optB88-vdW": 0.96, "HSE06-D3(BJ)": 1.07, "ωB97M-V": 0.87, "spread": "0.33 eV (31%)"}, "desorption_barrier_of_the_by_product_eV": {"r²SCAN+rVV10": 0.23, "rev-vdW-DF2": 0.2, "optB88-vdW": 0.29, "HSE06-D3(BJ)": 0.25, "ωB97M-V": 0.24, "spread": "0.09 eV (39%)"}, "vibrations": "estimated", "log10_prefactor_per_second_at_250_C": 13.5, "notes_on_the_results": {"doubts": ["Its saddle wasn't followed down to the reactants and the products.", "Other bonds changed too, or an inhibitor was pushed up, and the energies include that."]}}, "log10_rate_of_the_fastest_reaction_per_site_per_second": {"r²SCAN+rVV10": [-14.0, -11.4, -9.6], "rev-vdW-DF2": [-15.5, -12.6, -10.6], "optB88-vdW": [-11.8, -9.6, -8.0], "HSE06-D3(BJ)": [-14.3, -11.6, -9.7], "ωB97M-V": [-12.8, -10.4, -8.7], "spread": [3.7, 3.0, 2.6]}}}, "precursor_on_a_layer_with_one_molecule_missing": {"Ru(0001)": {"cell": "1.57 nm², with 126 atoms in the slab and its layer, 2×2 k-points and a cutoff of 540 eV", "not_searched": ["No further reaction was searched, since in the learned potential the precursor reacts freely with the face itself."], "whole_molecule": {"held_by": "bonding of its C to the face's Ru, bonding of its Ru to the face's Ru and bonding of its O to the face's Ru", "shortest_distances_Å": {"its C to the face's Ru": 1.94}, "height_of_its_Ru_above_the_undisturbed_layer's_highest_heavy_atom_Å": 0.1, "bader_charge_of_the_bound_molecule_e": -1.24, "binding_energy_eV": {"r²SCAN+rVV10": -4.12, "rev-vdW-DF2": -3.48, "optB88-vdW": -3.31, "spread": "0.81 eV (20%)"}, "vibrations": "estimated", "desorption": {"log10_prefactor_per_second_at_250_C": 18.9, "log10_rate_constant_per_second": {"r²SCAN+rVV10": [-30.0, -20.6, -14.3], "rev-vdW-DF2": [-22.3, -14.4, -9.1], "optB88-vdW": [-20.3, -12.8, -7.7], "spread": [9.7, 7.8, 6.6]}}}, "fastest_reaction_by_r²SCAN+rVV10_at_250_C": {"equation": "Ru(tmm)(CO)₃ → Ru(tmm)(CO)₂* + CO*", "doubts": ["Some of these results are doubtful; see the notes after them."], "sort": "scission of its Ru–CO bond", "lengths_at_its_top_Å": {"Ru–C, parting": 2.36}, "barrier_eV": {"r²SCAN+rVV10": 0.18, "rev-vdW-DF2": 0.15, "optB88-vdW": 0.12, "spread": "0.06 eV (33%)"}, "top_eV": {"r²SCAN+rVV10": -3.94, "rev-vdW-DF2": -3.33, "optB88-vdW": -3.19, "spread": "0.75 eV (19%)"}, "reaction_energy_eV": {"r²SCAN+rVV10": -4.14, "rev-vdW-DF2": -3.57, "optB88-vdW": -3.38, "spread": "0.76 eV (18%)"}, "vibrations": "estimated", "log10_prefactor_per_second_at_250_C": 12.9, "notes_on_the_results": {"doubts": ["By r²SCAN+rVV10 at 250 °C its product mostly falls back, so its rate rests on the assumed further step, and would be higher if that is quicker, as when its parts move apart on the metal or one of them desorbs."]}}, "log10_rate_of_the_fastest_reaction_per_site_per_second": {"r²SCAN+rVV10": [0.5, 0.4, 0.4], "rev-vdW-DF2": [1.3, 1.1, 1.0], "optB88-vdW": [1.1, 0.9, 0.8], "spread": [0.8, 0.7, 0.6]}}, "fluorinated Al₂O₃": "The cell holds one molecule, so this is the clean surface."}, "comparison": {"about": "These are calculated steps on ideal slabs, and no forecast of whether or where a film grows, even where the methods agree. A rule that we built on such steps called 22 of 50 published cases of selective deposition rightly (44%), where always saying “no selectivity” gets 25. What follows comes from the same states as the rates above. The precursor's uptake is how often an empty site gains it for at least a second. Where the bound molecule stays that long, every collision is assumed to count, less any that a calculated saddle before that state turns back. Otherwise it's the collisions times the chance of its likeliest reaction that leaves its central atom there. It has a range where a product can fall back or carry that atom off, or where the whole molecule, if it ignored its neighbours, would fill most sites but leaves within a second, as the further step that uses that state up takes a second or no time. Where r²SCAN+rVV10 has a by-product leave within that second, its calculated exit is the further step, and gives no range. By our own criterion the inhibitor stays where a lone molecule takes the layer's form within 100 s at 100 Pa, and then can't return to the gas within a second. A form that loses an H to a metal, or an acidic one to a bare metallic nitride's N or a metal's adsorbed O (whose hop to the metal is assumed), stays instead unless it's over 0.2 eV uphill in free energy, with that H adsorbed or gone as H₂ at 0.1 Pa, and always where we lack the H's energy. The layer is then taken to be complete, unless heat removes one of its molecules, or takes one over the top of a scission on a metal (other than a β hydrogen's), within a second, which may only thin it, and the precursor then has no rate. Nor has it where a form that wouldn't last crosses such a top, or loses one of two fragments other than H, sooner than it returns to the gas. Otherwise, where no form stays the surface is taken to be clean, though a few molecules may still break there, and where only another form does, whose layer wasn't calculated, the precursor has no rate. A layer is full by our own cut-off on what a further molecule gains, and a missing molecule's site is as it was before the inhibitor came. Further bonds, cross-links and reactions of a molecule's leftover ligands are left out, and only a few sorts of loss were searched. A form that has given off a by-product is assumed not to return, though on a hydroxylated oxide it might, by taking a neighbouring OH's proton.", "the_inhibitor's_fate": {"Ru(0001)": {"note": "These leave out its decomposition, which has no calculated rate.", "r²SCAN+rVV10": ["stays unless it decomposes", "stays unless it decomposes", "stays unless it decomposes"], "rev-vdW-DF2": ["stays unless it decomposes", "stays unless it decomposes", "stays unless it decomposes"], "optB88-vdW": ["stays unless it decomposes", "stays unless it decomposes", "stays unless it decomposes"]}, "fluorinated Al₂O₃": {"r²SCAN+rVV10": ["stays", "reacts too slowly to stay", "reacts too slowly to stay"], "rev-vdW-DF2": ["stays", "reacts too slowly to stay", "reacts too slowly to stay"], "optB88-vdW": ["stays", "stays", "reacts too slowly to stay"], "HSE06-D3(BJ)": ["stays", "stays", "reacts too slowly to stay"], "ωB97M-V": ["stays", "stays", "reacts too slowly to stay"]}}, "log10_of_the_precursor's_uptake_on_Ru(0001)_over_that_on_fluorinated Al₂O₃": {"without the inhibitor": {"r²SCAN+rVV10": [11.7, 10.4, 9.5], "rev-vdW-DF2": [14.1, 12.4, 11.1], "optB88-vdW": [10.4, 9.3, 8.6], "spread": [3.7, 3.1, 2.5]}}, "at_250_C": {"the inhibitor": "By r²SCAN+rVV10, on Ru(0001) the inhibitor stays unless it decomposes, and on fluorinated Al₂O₃ it reacts too slowly to stay. On Ru(0001) one more molecule would still lower the free energy, by about 0.2 eV, so a real layer may be denser, and may block better. On Ru(0001) no rate is given for the layer's loss by heat. By optB88-vdW, HSE06-D3(BJ) and ωB97M-V, on fluorinated Al₂O₃ it stays. The film's own surface is like Ru(0001), so in this model further doses of the inhibitor would fare on the film as they do there.", "without the inhibitor": "By r²SCAN+rVV10, on Ru(0001) the precursor binds by 4.2 eV and stays, and is assumed to be taken up at every collision, which is an upper limit, as any barrier on its way in is left out. On Ru(0001) its bound state already has a bond far longer than in the gas, and so is partly reacted. On fluorinated Al₂O₃ the precursor is taken up by reacting (Ru(tmm)(CO)₃ → Ru(tmm)(CO)₂* + CO), at about 10^-6 s⁻¹. Its calculated uptake is at least tenfold faster on Ru(0001) by all 3 methods."}}, "run_times": {"about": "Measured hours of all the calculations that this pair draws on, most of which other records share. A card is a GPU.", "programs": ["dft", "dft", "PET-MAD-S 1.6.0", "simple-dftd3 1.7"], "r²SCAN+rVV10": {"core_hours": 1138.06}, "rev-vdW-DF2": {"core_hours": 147.49}, "optB88-vdW": {"core_hours": 152.91}, "HSE06-D3(BJ)": {"core_hours": 22.82, "card_hours": 0.01}, "ωB97M-V": {"core_hours": 93.41, "card_hours": 0.01}, "searches, and other runs": {"core_hours": 457.26, "card_hours": 0.23}}}